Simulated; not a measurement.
{"formula": "K2MgGeSe4", "space_group": "I-42m", "property": "spin–orbit splittings at the band edges", "method": {"name": "r²SCAN with spin–orbit coupling", "program": "dft", "known_error": "In our tests on 11 semiconductors with no atom heavier than tellurium, r²SCAN's split-off energies were typically 5% under the measured ones (in Carrier and Wei, arXiv:cond-mat/0403409), while its gaps are usually too narrow, and its spin splittings have had only one test against measurement (Sakano et al., arXiv:1205.3005)."}, "notes": ["The bands, and so the gap, were made self-consistent with spin–orbit coupling, with no atom moved.", "Coordinates of k are in the reciprocal axes of the conventional cell.", "The remaining notes are on the crystal's structure and ground state.", "The gap in r²SCAN+rVV10 is typically 20 to 30% too narrow, by our tests."], "structure": {"cell": {"a": 7.973, "c": 6.638}, "sites": [["K", "4c", 0, 0.5, 0], ["Mg", "2a", 0, 0, 0], ["Ge", "2b", 0, 0, 0.5], ["Se", "8i", 0.1645, 0.1645, 0.2753]], "relaxed_in": "r²SCAN+rVV10", "starting_structure": "a calculated one, made by putting other elements into a structure from the Materials Project or the Crystallography Open Database and relaxing it with the learned potential PET-OMat"}, "values": {"r²SCAN_gap_without_the_coupling_eV": 2.35, "r²SCAN_gap_with_the_coupling_eV": 2.25, "valence_top_at": "Γ", "conduction_bottom_at": "zone-boundary point k = (1, 0, 0)", "valence_spin_splitting_meV": 0, "valence_spin_splitting_coefficient_α_eV_Å": "under 0.05", "conduction_spin_splitting_meV": 0, "conduction_spin_splitting_coefficient_α_eV_Å": "under 0.05"}, "ground_state": {"method": "r²SCAN+rVV10", "program": "dft", "energy_above_hull_meV_per_atom": 0, "magnetic_order": "none"}, "notes_on_the_results": {"notes": ["Without the coupling, neither edge is a threefold level that lies clear of the other bands, so no split-off energy is given.", "Spins at the valence edge: the band's two branches lie within 1 meV of each other. Near Γ they have no splitting that is linear in k, or one with a coefficient under 0.05 eV Å. The fit gives about 0.015, which is too small to be resolved here.", "Spins at the conduction edge: the band's two branches lie within 1 meV of each other. Near the zone-boundary point k = (1, 0, 0) they have no splitting that is linear in k, or one with a coefficient under 0.05 eV Å. The fit gives about 0.011, which is too small to be resolved here."]}, "run_times": {"this_property": ["r²SCAN single point, 2 runs (8 atoms): 8 s (45 k-points) and 14 s (192 k-points) on 4 vCPUs (Intel Xeon).", "r²SCAN single point with band energies, 2 runs (8 atoms, 45 k-points): 19 s (bands at 18 k-points) and 27 s (bands at 36 k-points) on 4 vCPUs (Intel Xeon).", "r²SCAN+SOC single point with band energies (8 atoms, 45 k-points, with a search for the band edges over many further k-points): 15 s on 16 vCPUs (AMD EPYC).", "Together these used 8.5 vCPU-minutes."]}}